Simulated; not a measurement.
{"property": "XPS core-level shifts at a defect", "host": "zircon, ZrSiO₄", "formula": "ZrSiO4", "space_group": "I4_1/amd", "defect": "P on a site of Si next to an interstitial H", "symbol": "P_Si–H_i(0)", "charge": 0, "series": ["Core-level shifts of P in zircon, ZrSiO₄", "Core-level shifts of the host's atoms around a guest on a site of Si next to an interstitial H in zircon, ZrSiO₄"], "method": "Every value is calculated by DFT, and not measured, in the plane-wave PAW program VASP 6.6.1. The cell has 180 sites, on a lattice from r²SCAN in our DFT code, with one mean-value k-point, a cutoff of 410 eV and the PAW files H, O, P_GW, Si_GW and Zr_sv. The start is the lowest state of this charge in an earlier search of many sites, shapes and spins, in r²SCAN and HSE06. Its relaxation is in the meta-GGA r²SCAN, as a closed shell. That state's bonds, charges and core levels are used to choose at most three atoms, within 5.5 Å of the defect. On that structure, r²SCAN, the screened hybrid HSE06 and the GGA PBEsol give each one's binding energy as the difference of two total energies (ΔSCF), without and with a whole core hole. Its electron leaves the cell, the valence electrons relax, and the atoms and the other core electrons are held. The hole has no spin, and there is no spin–orbit coupling. Such an energy holds a constant of the PAW file, so only its shift is given, from a reference in the same supercell. Our own code aligns each cell with the perfect one by its far atoms' core levels, and takes out the potential of a charged defect's images, as Kumagai and Oba's point charges (Phys. Rev. B 89, 195205) in the crystal's calculated static permittivity. Bader charges are from critic2, with the smooth valence density summed in the whole density's basins, so they can differ from all-electron ones. The warm-ups start from neutral atoms' density, which in a charged cell draws a harmless warning from VASP's mixer (BRMIX).", "definitions": "A positive shift is to a higher binding energy. It's that between two peaks of one sample, with one Fermi level, in the limit of few defects. A defect that moves the Fermi level also moves all the peaks together, which isn't counted. A charged defect's own potential is counted, with no screening by free carriers or by a nearby defect of the other sign. The initial-state part is from the Kohn–Sham core level in the ground state, and the screening part is the rest, which is negative where the electrons screen the hole better than at the reference. The final state is the one that an SCF with a closed shell reached, and there are no satellites, widths or intensities. Few atoms lie beside a dilute defect, so a shift doesn't show that its peak could be seen. A small v is a vacancy.", "lab_check": "This method missed its lab check, whose mark was a mean miss of 25%. On 36 shifts of a host's atom with one or two known bonds changed, r²SCAN's mean miss was 0.63 eV, or 56% of the measured shifts' mean size (59% in HSE06 and 52% in PBEsol). Of the 34 that were measured at 0.3 eV or more, it gave 33 the right sign and 1 almost no shift, but it gave the smaller shift of Si–H in silicon the wrong sign. All are lines of O, C, Si, Ge or As, so no metal's line was checked, and none was measured at a lone defect in a bulk crystal. They are of the same bond at a surface, at an interface or in a film, where its strain, screening and charge differ. Our shift was too large in 13 of the 14 where our defect was charged (mostly O–H), and too small in 15 of the 22 where it was neutral. On 6 shifts between two forms of a guest, mostly in heavily doped or implanted samples, r²SCAN's mean miss was 2.55 eV (89%), with every sign right. Most of that miss is from two shifts in SiO₂ between forms of opposite charge, which it made about 2.5 times too large.", "known_error": "In our tests in r²SCAN, a cell about twice as large moved 35 shifts at 16 charged defects by a mean 0.02 eV (1.5% of their mean size) and at most 0.08, and 12 shifts at 6 neutral ones by a mean 0.04 eV (6%) and at most 0.15, at a deep defect in silicon. A cutoff of 600 eV with harder PAW files for the light elements moved 20 shifts by a mean 0.01 eV (0.7%). Like atoms' core levels in the perfect cells differ by up to 0.04 eV, and mostly by under 0.01, so a shift of under 0.1 eV means little. Searching 61 defects again, with three times the random moves, found a lower state at 7 of their 183 stable charges (4%).", "notes": ["H has no core level.", "In our tests on a few gas molecules, the frozen core of this PAW file for P made P 2p shifts about 8% larger than all-electron ΔSCF's in PySCF."], "lines": [{"line": "P 2p", "atom": "P1", "which": "the defect's own P", "neighbours_in_r²SCAN": "1 H at 1.39 Å and 4 O at 1.61 to 1.67 Å", "Bader_charge_in_r²SCAN_e": 3.55, "against": "the line of P_Si(+1) in the same crystal", "shift_eV": {"r²SCAN": -1.38, "HSE06": -1.39, "PBEsol": -1.31}, "agreement_between_methods": "The three methods agree on the sign. They span 0.08 eV, or 6% of their mean size.", "parts_in_r²SCAN_eV": {"initial_state": -0.99, "screening": -0.39}, "alignment_and_images_included_in_r²SCAN_eV": -0.24, "reference_sites_in_r²SCAN": [{"neighbours": "4 O at 1.54 Å", "Bader_charge_e": 3.75}]}, {"line": "O 1s", "atom": "O5", "which": "the O whose bonds the defect changes most, or one of several such, which is on or near a site of its own, 1.6 Å from the nearest part of the defect", "neighbours_in_r²SCAN": "1 P at 1.63 Å and 2 Zr at 2.13 to 2.19 Å", "Bader_charge_in_r²SCAN_e": -1.41, "against": "the line of O in the perfect crystal", "shift_eV": {"r²SCAN": 0.13, "HSE06": 0.12, "PBEsol": 0.13}, "agreement_between_methods": "The three methods agree on the sign. They span 0.01 eV, or 8% of their mean size.", "parts_in_r²SCAN_eV": {"initial_state": 0.35, "screening": -0.22}, "alignment_and_images_included_in_r²SCAN_eV": 0.01, "reference_sites_in_r²SCAN": [{"neighbours": "1 Si at 1.62 Å and 2 Zr at 2.13 to 2.28 Å", "Bader_charge_e": -1.48}]}, {"line": "Zr 3d", "atom": "Zr13", "which": "of the Zr at and around the defect, the one with the largest initial-state shift, which is on or near a site of its own, 3.1 Å from the nearest part of the defect", "neighbours_in_r²SCAN": "8 O at 2.12 to 2.30 Å", "Bader_charge_in_r²SCAN_e": 2.74, "against": "the line of Zr in the perfect crystal", "shift_eV": {"r²SCAN": -0.29, "HSE06": -0.3, "PBEsol": -0.28}, "agreement_between_methods": "The three methods agree on the sign. They span 0.02 eV, or 7% of their mean size.", "parts_in_r²SCAN_eV": {"initial_state": -0.27, "screening": -0.02}, "alignment_and_images_included_in_r²SCAN_eV": 0.01, "reference_sites_in_r²SCAN": [{"neighbours": "8 O at 2.13 to 2.28 Å", "Bader_charge_e": 2.75}]}], "structure_in_r²SCAN": {"shape": "One P lies on a 4-fold site of Si, with 1 H at 1.39 Å and 4 O at 1.61 to 1.67 Å. One H lies between the sites, with 1 P at 1.39 Å, 6 O at 1.98 to 2.28 Å and 1 Si at 1.99 Å. Those two atoms are 1.39 Å apart.", "largest_force_eV_per_Å": 0.02, "triplet_above_the_closed_shell_at_this_structure_and_k_point_eV": 4.58, "nearest_and_most_shifted_atoms": {"columns": "atom, x, y and z (Å from the defect's middle), Bader charge (e), and initial-state shift (eV; O 1s, P 2p, Si 2p and Zr 3d) from its own site in the perfect crystal, or for one of the defect's own atoms from its reference", "rows": ["P1 0.616 -0.005 0.321 +3.55 -0.99", "H2 -0.616 0.005 -0.321 -0.60 –", "O3 1.036 -1.238 -0.625 -1.44 +0.25", "O4 1.046 1.225 -0.628 -1.44 +0.24", "O5 -0.341 -0.011 1.640 -1.41 +0.35", "O6 1.906 -0.005 1.376 -1.43 -0.05", "Si7 -2.448 -0.006 -1.098 +3.18 +0.13", "O8 -1.269 -0.006 -2.240 -1.47 +0.02", "O9 -2.511 1.215 -0.015 -1.48 -0.01", "O10 -2.509 -1.227 -0.014 -1.48 +0.00", "Zr11 0.865 -0.007 -2.630 +2.74 +0.18", "Zr12 -2.511 -0.007 1.920 +2.74 +0.08", "Zr13 0.838 -0.007 3.410 +2.74 -0.27", "O14 0.857 2.098 2.987 -1.48 -0.07", "O15 0.856 -2.112 2.989 -1.48 -0.06", "O16 2.942 -0.008 -2.214 -1.47 +0.03", "Zr17 4.085 -0.007 1.850 +2.75 +0.17", "O18 -1.272 -0.007 3.844 -1.48 -0.13"]}, "references": {"P_Si(+1)": "One P lies on a 4-fold site of Si, with 4 O at 1.54 Å."}, "primitive_cell_Å": ["3.3114 3.3114 2.9940", "-3.3114 -3.3114 2.9940", "3.3114 -3.3114 -2.9940"], "supercell_matrix": [[-3, -2, -2], [2, 0, -1], [0, -1, 2]], "nearest_image_Å": 13.8}, "run_times": ["r²SCAN relaxation in VASP, with core levels and a triplet's single point, 2 runs (180 to 181 atoms): 1,250 to 1,321 s each on 16 vCPUs (AMD EPYC, Intel Xeon).", "r²SCAN relaxation of the perfect cell in VASP, with core levels (180 atoms): 726 s on 16 vCPUs (AMD EPYC).", "r²SCAN single point in VASP, and its Bader charges in critic2, 3 runs (180 to 181 atoms): 317 to 500 s each on 16 vCPUs (Intel Xeon).", "r²SCAN single points without a core hole and with each, in VASP, from a semilocal warm-up, 4 runs (180 to 181 atoms): 641 to 2,258 s each on 16 vCPUs (AMD EPYC).", "HSE06 single point without a core hole, in VASP, from a semilocal warm-up, 3 runs (180 to 181 atoms): 1,475 to 2,175 s each on 16 vCPUs (AMD EPYC, Intel Xeon).", "HSE06 single point with a core hole, in VASP, from a semilocal warm-up, 6 runs (180 to 181 atoms): 1,480 to 1,931 s each on 16 vCPUs (AMD EPYC, Intel Xeon).", "PBEsol single points without a core hole and with each, in VASP, from a semilocal warm-up, 4 runs (180 to 181 atoms): 291 to 541 s each on 16 vCPUs (AMD EPYC, Intel Xeon).", "PBEsol single point without a core hole, in VASP, from a semilocal warm-up (180 atoms): 254 s on 16 vCPUs (AMD EPYC)."]}